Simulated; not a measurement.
{"molecule": "Cr(CO)5(OH2)", "what": "The cross section and rate for the ionisation of aquapentacarbonylchromium by electrons, with its polarisability, in the gas", "formula": "C5H2CrO6", "ligands": {"CO": "carbonyl", "OH2": "aqua"}, "about": "Each species is calculated as one molecule in vacuum, in its lowest form found. Molecules are chosen to fill series, and some have never been made.", "series": ["The ions of M(CO)5(OH2), in the gas", "The ions of Cr(CO)5L (L neutral), in the gas"], "method": {"structure": "The lowest form found of the neutral, a singlet, from starts that the learned potential OrbMol-v2 proposed. It was relaxed in ωB97X-D3(BJ), in PySCF.", "cross_section": "The binary-encounter-Bethe (BEB) model of Kim and Rudd (Phys. Rev. A 50, 3954), a formula with no fitted constant, on the binding and kinetic energies of Hartree–Fock orbitals from PySCF 2.15.1. Those are in def2-TZVP. The level with the largest share (99%) of the orbital that ωB97X-D3(BJ)'s ion lacks is moved to ωB97M-V's vertical ionisation energy, as is any that lies above that, and the others keep Hartree–Fock's energies, which are often too deep. The rates depend strongly on those levels, so they're rougher than the peak. It's the total over all the ions that a collision gives, but leaves out excitation followed by autoionisation. Orbitals of like energies are listed together. Atoms beyond Ne have that basis uncontracted, and SBKJC core potentials, after Huo and Kim (Chem. Phys. Lett. 319, 576). Ionisation from those cores is left out.", "on_G₀W₀'s_levels": "The same sum, on ωB97X-D3(BJ)'s orbitals in that basis, with their binding energies from PySCF's G₀W₀ (density-fitted, by analytic continuation), and with no level moved. Each estimates a band of the photoelectron spectrum, without spin–orbit coupling, though beyond about 20 eV a real band often breaks up into satellites. Levels that DFT puts deeper than 40 eV only keep DFT's energies, and are marked so. A level's make-up is Löwdin's, in the free atoms' orbitals.", "dipole_and_polarisability": "ωB97M-V without its VV10 term, in PySCF, with all electrons in x2c-TZVPPall and diffuse functions. The polarisability is the electronic part alone, from the dipole in small static fields."}, "checks_against_measurements": ["On 1 measured peak cross section of a transition metal's compound, BEB on Hartree–Fock's levels is off by 0.30 Å² (2.0%), but that is too few to judge. BEB on G₀W₀'s levels is off by 9.7%.", "The rates, and the cross sections away from the peak, aren't checked.", "On 23 measured first photoelectron bands of transition metals' compounds (mostly closed shells), G₀W₀ is off by a mean of 0.25 eV (2.6%) and at most 0.7 eV, which passes the limit of 5% that was set beforehand. Their deeper levels aren't checked.", "On 16 measured polarisabilities (of hydrides, halides, three metallocenes and OsO4), ωB97M-V is off by a mean of 0.31 Å³ (3.6%), which passes the limit of 6% that was set beforehand, as do its trends. It had no case like this one, so this counts as unchecked."], "doubts": ["Some of these results are doubtful; see the notes after them."], "vertical_ionisation_energy_eV": {"ωB97M-V": 7.37, "PBE0-D3(BJ)": 7.66, "r²SCAN-D4": 7.9, "B2GP-PLYP-D3(BJ)": 8.51}, "Hartree–Fock_orbitals_[binding_eV,kinetic_eV,electrons]": [[8.5, 81.8, 2], [9.1, 100.7, 4, "moved to the ionisation energy"], [15.7, 55.6, 6], [16.3, 56.9, 4], [16.8, 54.5, 6], [17.2, 53.2, 6], [17.6, 50.0, 8], [18.2, 55.7, 2], [19.2, 54.3, 2], [21.4, 55.9, 2], [21.4, 70.6, 4], [21.7, 66.1, 4], [22.7, 55.3, 2], [38.8, 71.5, 2], [40.7, 77.3, 10], [60.7, 83.2, 6], [95.7, 45.8, 2], [309.2, 436.2, 10], [561.7, 794.4, 12]], "BEB_cross_section_Å²": {"8 eV": 0.138, "10 eV": 0.762, "12 eV": 1.39, "15 eV": 2.18, "20 eV": 4.58, "30 eV": 10.4, "50 eV": 16.3, "70 eV": 18.5, "100 eV": 19.1, "200 eV": 16.7, "500 eV": 10.6, "1000 eV": 6.67}, "its_peak": {"eV": 98, "Å²": 19.1}, "BEB_rate_coefficient_for_Maxwellian_electrons_m³_per_s": {"kT = 2 eV": {"value": 7.8e-16, "with_the_methods'_highest_and_lowest_ionisation_energies": [4.6e-16, 7.8e-16]}, "kT = 3 eV": {"value": 4.1e-15, "with_the_methods'_highest_and_lowest_ionisation_energies": [2.9e-15, 4.1e-15]}, "kT = 5 eV": {"value": 2.1e-14, "with_the_methods'_highest_and_lowest_ionisation_energies": [1.7e-14, 2.1e-14]}, "kT = 10 eV": {"value": 1.1e-13, "with_the_methods'_highest_and_lowest_ionisation_energies": [9.8e-14, 1.1e-13]}}, "on_G₀W₀'s_levels": {"G₀W₀_levels_[binding_eV,kinetic_eV,electrons,make-up]": [[7.4, 98.8, 4, "68% Cr 3d, 20% O 2p"], [7.8, 90.2, 2, "63% Cr 3d, 24% O 2p"], [13.7, 58.0, 6, "47% O 2p, 27% C 2s"], [14.2, 59.8, 2, "55% O 2p"], [14.3, 61.4, 2, "32% Cr 3d, 28% C 2s"], [14.9, 54.8, 4, "66% O 2p, 29% C 2p"], [15.4, 56.4, 6, "70% O 2p, 24% C 2p"], [15.7, 51.6, 10, "60% O 2p, 33% C 2p"], [16.2, 55.4, 2, "63% O 2p, 21% C 2p"], [16.7, 57.9, 2, "62% O 2p"], [18.0, 69.6, 2, "53% O 2p, 20% O 2s"], [18.6, 70.6, 6, "56% O 2p, 20% O 2s"], [19.2, 52.9, 2, "31% C 2s, 25% O 2p"], [20.4, 50.0, 2, "68% O 2p, 27% H 1s"], [33.8, 75.1, 4, "64% O 2s"], [34.4, 78.6, 8, "57% O 2s"], [52.5, 82.8, 6, "98% Cr 3p", "DFT's"], [82.5, 45.5, 2, "94% Cr 3s", "DFT's"], [282.7, 435.4, 10, "99% C 1s", "DFT's"], [525.0, 793.7, 12, "100% O 1s", "DFT's"]], "BEB_cross_section_Å²": {"8 eV": 0.146, "10 eV": 0.842, "12 eV": 1.49, "15 eV": 2.52, "20 eV": 6.41, "30 eV": 13.2, "50 eV": 19.7, "70 eV": 21.9, "100 eV": 22.4, "200 eV": 19.3, "500 eV": 12.1, "1000 eV": 7.56}, "its_peak": {"eV": 92, "Å²": 22.5}, "BEB_rate_coefficient_for_Maxwellian_electrons_m³_per_s": {"kT = 2 eV": 8.8e-16, "kT = 3 eV": 4.9e-15, "kT = 5 eV": 2.7e-14, "kT = 10 eV": 1.4e-13}, "agreement": "Its first level, at 7.41 eV, is 1% above ωB97M-V's vertical ionisation energy. Its peak is 17% above that on Hartree–Fock's levels, and its rate at kT = 3 eV is 20% above theirs."}, "in_ωB97M-V": {"dipole_moment_D": 5.09, "mean_polarisability_Å³": 17.7}, "atoms_in_ωB97X-D3(BJ)_Å": "Cr 0.000 0.000 0.000; C -0.363 1.840 0.405; O -0.582 2.944 0.594; C -1.879 -0.366 0.026; O -3.003 -0.572 -0.015; C 0.360 -1.820 -0.422; O 0.577 -2.902 -0.729; C -0.117 0.377 -1.805; O -0.190 0.612 -2.929; C 1.865 0.375 -0.075; O 2.982 0.605 -0.179; O 0.080 -0.401 2.204; H -0.144 -1.314 2.419; H 0.959 -0.257 2.576", "notes_on_the_results": {"doubts": ["The double hybrid lies 0.61 eV outside the other functionals' range for the vertical ionisation energy. Either side may be wrong, as where one determinant describes a species badly."]}, "run_times": ["ωB97X-D3(BJ) relaxations of a neutral species, with its vibrations, and its single points in four functionals and with spin–orbit coupling, and its ions at that structure, its Hartree–Fock orbitals and its dipole in small fields, in PySCF (14 atoms): 1,553 s on 16 vCPUs (AMD EPYC).", "ωB97X-D3(BJ) single points of a neutral and its cation, with the neutral's Hartree–Fock orbitals and G0W0 levels, in PySCF (14 atoms): 166 s on 16 vCPUs (AMD EPYC)."]}